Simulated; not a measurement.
{"material": "amorphous LaTaO₄ on GaSb", "family": "amorphous insulators on silicon, germanium and other cubic channels", "design": {"channel": "GaSb", "host": "La", "guest": "Ta", "share": 0.5, "nitrogen": 0}, "what": "one periodic stack of amorphous LaTaO₄ and GaSb(001), with two interfaces", "formula": "Ga48La24Ta24O108Sb40", "method": "A stack is periodic, with two abrupt interfaces on GaSb(001), and has no native oxide, interlayer, hydrogen or fixed charge. Both of the channel's faces end in Ga. The insulator has just enough extra anions to take the electrons of the faces' cut bonds. The insulator was melted and quenched between the faces by the learned potential PET-MAD, with every mass set to 25 u, under restraints that keep the channel whole, its back bonds free of anions, the anions apart and the film unpolarised. Then r²SCAN relaxed it for up to about eight steps at one k-point, with the channel's inner planes held, and lined up the two sides by the potentials at their atoms. The insulator's edges are medians over 6 cells of the glass alone, which PET-MAD quenched and r²SCAN relaxed. They are from PBE0 with 1/ε∞ of exact exchange, in one snapshot of PET-MAD's zero-point and 300 K vibrations. The channel's edges are HSE06's at r²SCAN's lattice, with the valence edge raised as spin–orbit coupling raises r²SCAN's. The code is our DFT code, but for the channel's lattice and spin–orbit shift and the glass's ε∞, which are VASP's.", "check_against_measurements": {"summary": "This method failed its check, against internal photoemission from one group on 12 channels and photoemission from seven groups on silicon. Between channels, a change in the insulator's conduction edge over the channel's valence edge was 0.68 eV off (root mean square), where 0.5 was allowed and predicting no change gives 0.70. A change of insulator was 0.69 eV off for electrons, against 0.64, and 0.87 for holes, against 0.92. Without silica, both were about twice as far off as predicting no change. Against internal photoemission, the conduction edges of insulators other than silica lay 0.5 eV too low on silicon, on average, and 0.5 eV too high on germanium. Barriers for holes were 0.7 eV too high on average, and Al₂O₃'s and HfO₂'s on silicon 0.9 to 2.3 eV too high. Nine of the alloy channels weren't compared, SiGe among them. The channel's gap, which the barrier for electrons subtracts, is unchecked, as are the density, the permittivity and the bonds.", "properties": {}}, "caveats": ["The potential feels no long-range field, and it sets where the ions near the interface end up, and so the interface's dipole. Melting eight pairs again in r²SCAN moved their mean barriers by up to 0.7 eV, and the standard errors leave that out.", "A stack has a gap if r²SCAN gives it over 0.3 eV at its one k-point. The others are averaged in, and the mean is unsound if they are the majority.", "By our own rule, a cell is partly crystallised if its cations' strongest Bragg peak is over half a perfect crystal's. Glassy ones have 0.15 to 0.4 of it, and some lie between.", "The hybrid's gaps of these glasses can miss those of real films by about 2 eV either way. Silica's is 9.9 eV against a measured 8.9 (Afanas'ev and Stesmans, 2000)."], "this_stack": {"electron_barrier_ev": 2.046, "hole_barrier_ev": 3.235, "r2scan_gap_at_one_k_point_ev": 1.123}, "mean_of_all_stacks": {"electron_barrier_ev": 2.009, "hole_barrier_ev": 3.271, "percent_with_a_gap": 100.0}, "partly_crystallised": false, "strongest_bragg_peak_of_the_cations": 0.246, "mean_atom_of_the_channel_faces": {"bonds_to_insulator_anions": 2.125, "bonds_to_insulator_cations": 0.0, "bonds_along_the_face": 0.0, "share_with_under_four_bonds": 0.0}, "largest_force_left_ev_angstrom": 0.058, "quench_ps": 14.1, "structure_from_learned_potential": {"lattice_angstrom": [[12.272, 0.0, 0.0], [0.0, 12.272, 0.0], [0.0, 0.0, 34.306]], "sites_fractional": [["Ga", 0.982, 0.9895, 0.4436], ["Ga", 0.2595, 0.2435, 0.4414], ["Ga", 0.9844, 0.4881, 0.451], ["Ga", 0.3228, 0.7704, 0.4671], ["Ga", 0.4934, 0.9844, 0.4453], ["Ga", 0.7928, 0.2911, 0.456], ["Ga", 0.5169, 0.5252, 0.4438], ["Ga", 0.7226, 0.7229, 0.4426], ["Sb", 0.1184, 0.3714, 0.4044], ["Sb", 0.3861, 0.1225, 0.3989], ["Sb", 0.1372, 0.8725, 0.4086], ["Sb", 0.3671, 0.6355, 0.4056], ["Sb", 0.6367, 0.3788, 0.4055], ["Sb", 0.8706, 0.1372, 0.4048], ["Sb", 0.6223, 0.8705, 0.3999], ["Sb", 0.8802, 0.6252, 0.4032], ["Ga", 0.9991, 0.2503, 0.3576], ["Ga", 0.245, 0.9973, 0.3591], ["Ga", 0.009, 0.7606, 0.3603], ["Ga", 0.2461, 0.4994, 0.3599], ["Ga", 0.5081, 0.2552, 0.3581], ["Ga", 0.7504, 0.004, 0.3586], ["Ga", 0.4948, 0.7468, 0.3569], ["Ga", 0.754, 0.5029, 0.3581], ["Sb", 0.125, 0.125, 0.313], ["Sb", 0.375, 0.375, 0.313], ["Sb", 0.125, 0.625, 0.313], ["Sb", 0.375, 0.875, 0.313], ["Sb", 0.625, 0.125, 0.313], ["Sb", 0.875, 0.375, 0.313], ["Sb", 0.625, 0.625, 0.313], ["Sb", 0.875, 0.875, 0.313], ["Ga", 0.0, 0.0, 0.2683], ["Ga", 0.25, 0.25, 0.2683], ["Ga", 0.0, 0.5, 0.2683], ["Ga", 0.25, 0.75, 0.2683], ["Ga", 0.5, 0.0, 0.2683], ["Ga", 0.75, 0.25, 0.2683], ["Ga", 0.5, 0.5, 0.2683], ["Ga", 0.75, 0.75, 0.2683], ["Sb", 0.125, 0.375, 0.2236], ["Sb", 0.375, 0.125, 0.2236], ["Sb", 0.125, 0.875, 0.2236], ["Sb", 0.375, 0.625, 0.2236], ["Sb", 0.625, 0.375, 0.2236], ["Sb", 0.875, 0.125, 0.2236], ["Sb", 0.625, 0.875, 0.2236], ["Sb", 0.875, 0.625, 0.2236], ["Ga", 0.0, 0.25, 0.1789], ["Ga", 0.25, 0.0, 0.1789], ["Ga", 0.0, 0.75, 0.1789], ["Ga", 0.25, 0.5, 0.1789], ["Ga", 0.5, 0.25, 0.1789], ["Ga", 0.75, 0.0, 0.1789], ["Ga", 0.5, 0.75, 0.1789], ["Ga", 0.75, 0.5, 0.1789], ["Sb", 0.125, 0.125, 0.1341], ["Sb", 0.375, 0.375, 0.1341], ["Sb", 0.125, 0.625, 0.1341], ["Sb", 0.375, 0.875, 0.1341], ["Sb", 0.625, 0.125, 0.1341], ["Sb", 0.875, 0.375, 0.1341], ["Sb", 0.625, 0.625, 0.1341], ["Sb", 0.875, 0.875, 0.1341], ["Ga", 0.0013, 0.9988, 0.0853], ["Ga", 0.2533, 0.2476, 0.0888], ["Ga", 0.0092, 0.4907, 0.092], ["Ga", 0.2513, 0.7483, 0.0871], ["Ga", 0.4991, 0.001, 0.0914], ["Ga", 0.7566, 0.2427, 0.087], ["Ga", 0.5025, 0.4947, 0.0864], ["Ga", 0.7516, 0.7483, 0.0916], ["Sb", 0.1236, 0.3665, 0.0449], ["Sb", 0.3822, 0.1157, 0.0413], ["Sb", 0.1285, 0.868, 0.0375], ["Sb", 0.3812, 0.6264, 0.0413], ["Sb", 0.6276, 0.3608, 0.0395], ["Sb", 0.8778, 0.1221, 0.0379], ["Sb", 0.6326, 0.8833, 0.0496], ["Sb", 0.8815, 0.6193, 0.0515], ["Ga", 0.9757, 0.272, 0.9889], ["Ga", 0.2925, 0.9584, 0.9951], ["Ga", 0.0135, 0.7109, 0.0], ["Ga", 0.2263, 0.5185, 0.0023], ["Ga", 0.5417, 0.1911, 0.9935], ["Ga", 0.7344, 0.9972, 0.9944], ["Ga", 0.5028, 0.7788, 0.0042], ["Ga", 0.7812, 0.4823, 0.0051], ["O", 0.0913, 0.2508, 0.5397], ["O", 0.0732, 0.4705, 0.8127], ["O", 0.0594, 0.5557, 0.4899], ["O", 0.4236, 0.6167, 0.6887], ["La", 0.8942, 0.8928, 0.8864], ["Ta", 0.4079, 0.3029, 0.8501], ["O", 0.3403, 0.5049, 0.7553], ["O", 0.4995, 0.4531, 0.492], ["O", 0.7605, 0.7384, 0.8984], ["O", 0.7349, 0.9219, 0.7816], ["O", 0.8829, 0.3936, 0.9802], ["O", 0.2507, 0.7547, 0.8217], ["La", 0.2561, 0.2493, 0.9514], ["O", 0.8683, 0.9008, 0.4623], ["O", 0.9313, 0.1724, 0.9486], ["O", 0.1961, 0.0376, 0.5549], ["O", 0.7777, 0.446, 0.5789], ["O", 0.5332, 0.3642, 0.559], ["Ta", 0.6342, 0.0355, 0.8025], ["O", 0.3699, 0.7114, 0.5977], ["O", 0.3816, 0.9588, 0.598], ["La", 0.9002, 0.7752, 0.7851], ["O", 0.8715, 0.1632, 0.5793], ["O", 0.4257, 0.14, 0.6863], ["Ta", 0.7522, 0.7267, 0.9503], ["O", 0.3706, 0.2421, 0.6213], ["La", 0.2378, 0.571, 0.5981], ["O", 0.0848, 0.3256, 0.9542], ["O", 0.1974, 0.6238, 0.6602], ["O", 0.037, 0.1059, 0.649], ["La", 0.4242, 0.7561, 0.9152], ["Ta", 0.4599, 0.8292, 0.5983], ["O", 0.1093, 0.6009, 0.9818], ["O", 0.5788, 0.9745, 0.8485], ["Ta", 0.535, 0.679, 0.7184], ["O", 0.7981, 0.4395, 0.8108], ["Ta", 0.1229, 0.1189, 0.5174], ["O", 0.3874, 0.2223, 0.5419], ["O", 0.3034, 0.331, 0.8922], ["O", 0.5597, 0.8239, 0.638], ["O", 0.2872, 0.3039, 0.8089], ["O", 0.4653, 0.3285, 0.7197], ["Ta", 0.8923, 0.1048, 0.6302], ["O", 0.0199, 0.8474, 0.521], ["La", 0.3995, 0.0324, 0.5287], ["O", 0.6705, 0.6693, 0.6947], ["Ta", 0.7921, 0.5495, 0.8478], ["La", 0.9985, 0.4974, 0.9385], ["O", 0.9627, 0.3731, 0.7501], ["O", 0.2289, 0.1347, 0.4798], ["O", 0.3069, 0.4518, 0.5517], ["La", 0.5109, 0.5814, 0.8302], ["La", 0.0806, 0.2321, 0.7211], ["O", 0.4827, 0.253, 0.9495], ["Ta", 0.0314, 0.5073, 0.7619], ["O", 0.1032, 0.6549, 0.5662], ["O", 0.4712, 0.7509, 0.851], ["O", 0.5349, 0.3335, 0.8781], ["O", 0.1324, 0.0641, 0.7423], ["O", 0.7062, 0.7911, 0.4935], ["O", 0.1411, 0.4946, 0.7242], ["La", 0.3902, 0.9687, 0.7144], ["O", 0.3561, 0.4884, 0.8504], ["O", 0.871, 0.9568, 0.6375], ["O", 0.1703, 0.1592, 0.8941], ["La", 0.7103, 0.0845, 0.5301], ["La", 0.595, 0.4301, 0.9314], ["O", 0.6606, 0.5262, 0.8739], ["O", 0.5567, 0.0469, 0.4897], ["O", 0.8978, 0.6851, 0.5144], ["O", 0.2865, 0.451, 0.9576], ["O", 0.201, 0.7385, 0.495], ["O", 0.6339, 0.0879, 0.9695], ["Ta", 0.3918, 0.3674, 0.5211], ["O", 0.3209, 0.9197, 0.8895], ["O", 0.7967, 0.067, 0.8898], ["O", 0.9692, 0.7665, 0.8472], ["O", 0.8392, 0.6664, 0.622], ["O", 0.487, 0.3623, 0.8025], ["O", 0.2585, 0.7019, 0.7307], ["La", 0.1069, 0.6407, 0.8525], ["O", 0.5628, 0.1164, 0.5727], ["O", 0.5917, 0.7398, 0.9608], ["Ta", 0.1989, 0.7783, 0.7721], ["O", 0.1437, 0.4776, 0.8908], ["O", 0.2941, 0.903, 0.7666], ["Ta", 0.3467, 0.275, 0.6804], ["Ta", 0.3745, 0.3632, 0.7641], ["O", 0.9999, 0.067, 0.4917], ["La", 0.7513, 0.8101, 0.6535], ["La", 0.6723, 0.4582, 0.5225], ["La", 0.0519, 0.9431, 0.696], ["O", 0.2297, 0.9596, 0.6726], ["O", 0.6903, 0.9894, 0.6923], ["O", 0.9857, 0.4561, 0.6027], ["O", 0.9208, 0.5495, 0.8774], ["La", 0.9282, 0.3367, 0.5501], ["O", 0.7634, 0.6633, 0.8147], ["O", 0.0703, 0.9304, 0.9066], ["O", 0.5669, 0.5939, 0.7616], ["O", 0.7249, 0.2785, 0.9158], ["O", 0.6088, 0.6221, 0.5504], ["O", 0.2613, 0.6534, 0.9025], ["O", 0.0403, 0.1846, 0.7966], ["La", 0.2321, 0.0812, 0.6233], ["O", 0.4348, 0.7015, 0.4965], ["O", 0.8055, 0.1827, 0.6624], ["O", 0.944, 0.9802, 0.8151], ["O", 0.9201, 0.0678, 0.7251], ["O", 0.7236, 0.3264, 0.7402], ["O", 0.8627, 0.8529, 0.7168], ["O", 0.6256, 0.6183, 0.468], ["O", 0.5904, 0.2759, 0.6354], ["O", 0.7772, 0.8814, 0.9614], ["La", 0.6377, 0.2099, 0.6986], ["La", 0.8247, 0.2562, 0.7927], ["O", 0.1783, 0.0095, 0.835], ["La", 0.3923, 0.9179, 0.8266], ["O", 0.6754, 0.1642, 0.8291], ["O", 0.3161, 0.3428, 0.4755], ["O", 0.5327, 0.8472, 0.5493], ["Ta", 0.0743, 0.0334, 0.7954], ["O", 0.4536, 0.5555, 0.9154], ["O", 0.2435, 0.0391, 0.9517], ["O", 0.817, 0.468, 0.6692], ["Ta", 0.1947, 0.0082, 0.8984], ["Ta", 0.8682, 0.8378, 0.5123], ["O", 0.9142, 0.7041, 0.9581], ["O", 0.5025, 0.0308, 0.7757], ["O", 0.3145, 0.4317, 0.6703], ["O", 0.394, 0.8571, 0.977], ["O", 0.8007, 0.9276, 0.5486], ["O", 0.8856, 0.3988, 0.4782], ["O", 0.4229, 0.1542, 0.8556], ["O", 0.7459, 0.2634, 0.5075], ["Ta", 0.5057, 0.2459, 0.5935], ["Ta", 0.7899, 0.9877, 0.7318], ["O", 0.2063, 0.2232, 0.6681], ["O", 0.2694, 0.279, 0.733], ["O", 0.9085, 0.5956, 0.7508], ["La", 0.1205, 0.31, 0.8505], ["La", 0.587, 0.1376, 0.8957], ["Ta", 0.0679, 0.6916, 0.5165], ["Ta", 0.8545, 0.5158, 0.6205], ["Ta", 0.851, 0.2011, 0.9048], ["La", 0.751, 0.5029, 0.7337], ["O", 0.0729, 0.8752, 0.7641], ["O", 0.7353, 0.5649, 0.9611], ["O", 0.084, 0.6653, 0.7818], ["O", 0.5019, 0.8201, 0.7302], ["Ta", 0.2736, 0.5622, 0.6998], ["O", 0.3797, 0.9113, 0.4726], ["O", 0.7183, 0.1154, 0.757], ["Ta", 0.5741, 0.7236, 0.5148], ["Ta", 0.3037, 0.5062, 0.9036], ["O", 0.9273, 0.271, 0.8647]]}, "structure_after_r2scan": {"lattice_angstrom": [[12.272, 0.0, 0.0], [0.0, 12.272, 0.0], [0.0, 0.0, 34.306]], "sites_fractional": [["Ga", 0.9819, 0.9885, 0.4416], ["Ga", 0.2593, 0.2405, 0.4409], ["Ga", 0.9829, 0.4859, 0.4514], ["Ga", 0.3219, 0.7676, 0.466], ["Ga", 0.4914, 0.9817, 0.4446], ["Ga", 0.7904, 0.2901, 0.4552], ["Ga", 0.5177, 0.5251, 0.4425], ["Ga", 0.7249, 0.7227, 0.4418], ["Sb", 0.117, 0.369, 0.4051], ["Sb", 0.3863, 0.1213, 0.3982], ["Sb", 0.1376, 0.8725, 0.4085], ["Sb", 0.3679, 0.6334, 0.4051], ["Sb", 0.6373, 0.3791, 0.405], ["Sb", 0.8694, 0.1371, 0.4045], ["Sb", 0.6217, 0.8683, 0.3997], ["Sb", 0.8822, 0.625, 0.4036], ["Ga", 0.9988, 0.2501, 0.3572], ["Ga", 0.2449, 0.9971, 0.3585], ["Ga", 0.0094, 0.7608, 0.36], ["Ga", 0.2453, 0.4977, 0.36], ["Ga", 0.5086, 0.2555, 0.3579], ["Ga", 0.7493, 0.0033, 0.3586], ["Ga", 0.4941, 0.7455, 0.3565], ["Ga", 0.7552, 0.5035, 0.3579], ["Sb", 0.125, 0.125, 0.313], ["Sb", 0.375, 0.375, 0.313], ["Sb", 0.125, 0.625, 0.313], ["Sb", 0.375, 0.875, 0.313], ["Sb", 0.625, 0.125, 0.313], ["Sb", 0.875, 0.375, 0.313], ["Sb", 0.625, 0.625, 0.313], ["Sb", 0.875, 0.875, 0.313], ["Ga", 0.0, 0.0, 0.2683], ["Ga", 0.25, 0.25, 0.2683], ["Ga", 0.0, 0.5, 0.2683], ["Ga", 0.25, 0.75, 0.2683], ["Ga", 0.5, 0.0, 0.2683], ["Ga", 0.75, 0.25, 0.2683], ["Ga", 0.5, 0.5, 0.2683], ["Ga", 0.75, 0.75, 0.2683], ["Sb", 0.125, 0.375, 0.2236], ["Sb", 0.375, 0.125, 0.2236], ["Sb", 0.125, 0.875, 0.2236], ["Sb", 0.375, 0.625, 0.2236], ["Sb", 0.625, 0.375, 0.2236], ["Sb", 0.875, 0.125, 0.2236], ["Sb", 0.625, 0.875, 0.2236], ["Sb", 0.875, 0.625, 0.2236], ["Ga", 0.0, 0.25, 0.1789], ["Ga", 0.25, 0.0, 0.1789], ["Ga", 0.0, 0.75, 0.1789], ["Ga", 0.25, 0.5, 0.1789], ["Ga", 0.5, 0.25, 0.1789], ["Ga", 0.75, 0.0, 0.1789], ["Ga", 0.5, 0.75, 0.1789], ["Ga", 0.75, 0.5, 0.1789], ["Sb", 0.125, 0.125, 0.1341], ["Sb", 0.375, 0.375, 0.1341], ["Sb", 0.125, 0.625, 0.1341], ["Sb", 0.375, 0.875, 0.1341], ["Sb", 0.625, 0.125, 0.1341], ["Sb", 0.875, 0.375, 0.1341], ["Sb", 0.625, 0.625, 0.1341], ["Sb", 0.875, 0.875, 0.1341], ["Ga", 0.0003, 0.9996, 0.0852], ["Ga", 0.2533, 0.2478, 0.0885], ["Ga", 0.0082, 0.4916, 0.0924], ["Ga", 0.2502, 0.7493, 0.0871], ["Ga", 0.4984, 0.0021, 0.0915], ["Ga", 0.7558, 0.2423, 0.087], ["Ga", 0.5011, 0.4952, 0.0865], ["Ga", 0.7503, 0.7498, 0.0917], ["Sb", 0.1212, 0.3664, 0.0451], ["Sb", 0.3806, 0.1161, 0.0413], ["Sb", 0.126, 0.8684, 0.0376], ["Sb", 0.3789, 0.6268, 0.0412], ["Sb", 0.6253, 0.3602, 0.0402], ["Sb", 0.8751, 0.1215, 0.0374], ["Sb", 0.631, 0.8838, 0.0496], ["Sb", 0.8783, 0.6187, 0.0522], ["Ga", 0.9721, 0.2738, 0.9893], ["Ga", 0.288, 0.9622, 0.9954], ["Ga", 0.0091, 0.7109, 0.0012], ["Ga", 0.2219, 0.5195, 0.0029], ["Ga", 0.538, 0.1946, 0.9936], ["Ga", 0.7291, 0.9982, 0.9939], ["Ga", 0.4984, 0.7811, 0.0046], ["Ga", 0.7772, 0.4826, 0.0061], ["O", 0.0862, 0.2536, 0.5345], ["O", 0.0683, 0.4733, 0.8116], ["O", 0.0578, 0.5483, 0.4913], ["O", 0.4226, 0.6223, 0.6891], ["La", 0.888, 0.8922, 0.8889], ["Ta", 0.4023, 0.3055, 0.8496], ["O", 0.3375, 0.5064, 0.7546], ["O", 0.4974, 0.4518, 0.4902], ["O", 0.7575, 0.7343, 0.8988], ["O", 0.7309, 0.927, 0.7805], ["O", 0.879, 0.3955, 0.9808], ["O", 0.2472, 0.7569, 0.8221], ["La", 0.2515, 0.2508, 0.9509], ["O", 0.8732, 0.893, 0.4589], ["O", 0.9257, 0.1768, 0.9488], ["O", 0.1911, 0.0433, 0.5549], ["O", 0.7719, 0.4497, 0.5771], ["O", 0.5313, 0.3663, 0.5578], ["Ta", 0.6326, 0.0418, 0.8019], ["O", 0.3772, 0.7189, 0.5965], ["O", 0.3822, 0.9647, 0.5955], ["La", 0.8991, 0.7828, 0.7848], ["O", 0.8726, 0.1662, 0.5786], ["O", 0.419, 0.1424, 0.6846], ["Ta", 0.7467, 0.7265, 0.9508], ["O", 0.3696, 0.2477, 0.6204], ["La", 0.2493, 0.5789, 0.5975], ["O", 0.0809, 0.3285, 0.955], ["O", 0.2003, 0.6301, 0.659], ["O", 0.0363, 0.1084, 0.6486], ["La", 0.4139, 0.7587, 0.916], ["Ta", 0.4652, 0.8378, 0.5969], ["O", 0.1054, 0.6027, 0.9828], ["O", 0.5774, 0.9793, 0.8478], ["Ta", 0.5316, 0.6871, 0.7192], ["O", 0.7945, 0.45, 0.8104], ["Ta", 0.1197, 0.1185, 0.5156], ["O", 0.3863, 0.2239, 0.5415], ["O", 0.2994, 0.3345, 0.8921], ["O", 0.5645, 0.8343, 0.6367], ["O", 0.2824, 0.3047, 0.8085], ["O", 0.462, 0.3301, 0.719], ["Ta", 0.892, 0.1083, 0.6295], ["O", 0.0249, 0.8433, 0.5194], ["La", 0.3949, 0.0353, 0.5268], ["O", 0.6681, 0.6771, 0.6961], ["Ta", 0.7877, 0.5591, 0.8481], ["La", 0.994, 0.4995, 0.9391], ["O", 0.9592, 0.3787, 0.7484], ["O", 0.2306, 0.1302, 0.4792], ["O", 0.3055, 0.4545, 0.5506], ["La", 0.5038, 0.5863, 0.8307], ["La", 0.0748, 0.2351, 0.7193], ["O", 0.4795, 0.2564, 0.9497], ["Ta", 0.0278, 0.5131, 0.7609], ["O", 0.1043, 0.6513, 0.5668], ["O", 0.4652, 0.7561, 0.8524], ["O", 0.5302, 0.3349, 0.8777], ["O", 0.1323, 0.0693, 0.7414], ["O", 0.7101, 0.7897, 0.4925], ["O", 0.1379, 0.5036, 0.7231], ["La", 0.3833, 0.976, 0.7153], ["O", 0.3508, 0.4902, 0.8504], ["O", 0.8689, 0.9606, 0.6369], ["O", 0.1655, 0.1638, 0.8945], ["La", 0.7066, 0.0837, 0.5288], ["La", 0.5895, 0.4327, 0.9308], ["O", 0.6552, 0.5304, 0.873], ["O", 0.5538, 0.0468, 0.4885], ["O", 0.8999, 0.6838, 0.5137], ["O", 0.2819, 0.454, 0.9578], ["O", 0.2034, 0.7286, 0.4948], ["O", 0.6282, 0.0897, 0.9698], ["Ta", 0.3898, 0.369, 0.5201], ["O", 0.3148, 0.9241, 0.8898], ["O", 0.7919, 0.0672, 0.8911], ["O", 0.9661, 0.7715, 0.848], ["O", 0.8367, 0.6665, 0.6221], ["O", 0.4818, 0.3639, 0.8024], ["O", 0.2575, 0.7052, 0.7314], ["La", 0.1027, 0.6423, 0.8517], ["O", 0.5617, 0.1171, 0.572], ["O", 0.5869, 0.7433, 0.961], ["Ta", 0.1968, 0.7824, 0.7725], ["O", 0.1377, 0.4789, 0.8906], ["O", 0.2913, 0.9087, 0.7682], ["Ta", 0.3436, 0.2805, 0.6791], ["Ta", 0.3706, 0.3647, 0.7634], ["O", 0.9986, 0.0619, 0.4901], ["La", 0.7515, 0.8131, 0.6541], ["La", 0.6709, 0.4583, 0.5201], ["La", 0.0492, 0.9467, 0.6951], ["O", 0.2269, 0.963, 0.672], ["O", 0.6889, 0.9972, 0.6923], ["O", 0.975, 0.4495, 0.6045], ["O", 0.916, 0.5527, 0.878], ["La", 0.9269, 0.3386, 0.5497], ["O", 0.7625, 0.6736, 0.8151], ["O", 0.0633, 0.9364, 0.9079], ["O", 0.5618, 0.6027, 0.7628], ["O", 0.7208, 0.2806, 0.9159], ["O", 0.6072, 0.6222, 0.5488], ["O", 0.253, 0.6548, 0.903], ["O", 0.036, 0.1903, 0.7954], ["La", 0.2329, 0.0846, 0.6228], ["O", 0.4367, 0.7026, 0.495], ["O", 0.8072, 0.1872, 0.6621], ["O", 0.9396, 0.9842, 0.8121], ["O", 0.921, 0.0732, 0.7243], ["O", 0.7177, 0.3332, 0.74], ["O", 0.8618, 0.8588, 0.7165], ["O", 0.626, 0.6183, 0.4666], ["O", 0.5885, 0.278, 0.6344], ["O", 0.7729, 0.8824, 0.9608], ["La", 0.6372, 0.2156, 0.6978], ["La", 0.8207, 0.2653, 0.7927], ["O", 0.1709, 0.0162, 0.8353], ["La", 0.3907, 0.9245, 0.8276], ["O", 0.6739, 0.1697, 0.8293], ["O", 0.3133, 0.3409, 0.4749], ["O", 0.537, 0.8501, 0.5477], ["Ta", 0.0708, 0.0388, 0.7941], ["O", 0.4469, 0.5586, 0.9154], ["O", 0.2388, 0.0422, 0.9519], ["O", 0.8011, 0.4678, 0.6682], ["Ta", 0.1881, 0.0126, 0.8983], ["Ta", 0.8733, 0.8373, 0.51], ["O", 0.9086, 0.7057, 0.9594], ["O", 0.5005, 0.0415, 0.7755], ["O", 0.315, 0.4379, 0.6693], ["O", 0.3902, 0.8613, 0.9778], ["O", 0.8066, 0.9305, 0.5453], ["O", 0.8798, 0.3998, 0.4775], ["O", 0.417, 0.1563, 0.856], ["O", 0.7448, 0.2618, 0.5067], ["Ta", 0.5046, 0.2476, 0.5922], ["Ta", 0.789, 0.9943, 0.7315], ["O", 0.2025, 0.2312, 0.6662], ["O", 0.2652, 0.2829, 0.7315], ["O", 0.9051, 0.6018, 0.7495], ["La", 0.1145, 0.3128, 0.8497], ["La", 0.5828, 0.1424, 0.8953], ["Ta", 0.0695, 0.6859, 0.5168], ["Ta", 0.8452, 0.5153, 0.6202], ["Ta", 0.8464, 0.2025, 0.9047], ["La", 0.7468, 0.5102, 0.7337], ["O", 0.0728, 0.8803, 0.7637], ["O", 0.7286, 0.5662, 0.9626], ["O", 0.0801, 0.6701, 0.7815], ["O", 0.4971, 0.8278, 0.7308], ["Ta", 0.2729, 0.5677, 0.6995], ["O", 0.3769, 0.9093, 0.4716], ["O", 0.72, 0.1223, 0.7572], ["Ta", 0.5755, 0.7245, 0.5133], ["Ta", 0.2976, 0.5077, 0.9039], ["O", 0.9229, 0.2713, 0.8643]]}, "definitions": "The barrier for holes is the channel's valence edge less the insulator's, and that for electrons is the insulator's conduction edge less the channel's. By our own rule, the glass's valence edge passes over one filled level for every 20 anions, which in oxides usually puts it 0.2 to 0.7 eV under the highest, and with nitrogen can put it further. Its conduction edge passes over up to as many empty levels that are spread over fewer than ten atoms.", "run_times": ["r²SCAN and HSE06 on the channel's crystal in our DFT code (8 atoms): 64 s on 16 vCPUs (AMD EPYC).", "melt, quench and vibrations of the glass with PET-MAD, 6 runs (96 atoms): 707 to 2,110 s each on 4 vCPUs (AMD EPYC, Intel Xeon).", "r²SCAN relaxation of the glass in our DFT code, 6 runs (96 atoms): 249 to 568 s each on 16 vCPUs (AMD EPYC).", "levels of the glass in our DFT code, once with HSE06 and twice with dielectric-dependent PBE0, 6 runs (96 atoms): 239 to 573 s each on 16 vCPUs (AMD EPYC, Intel Xeon).", "melt and quench of the insulator on the channel with PET-MAD, 10 runs (244 atoms): 718 to 1,543 s each on 16 vCPUs (AMD EPYC, Intel Xeon).", "r²SCAN relaxation of the stack in our DFT code, 10 runs (244 atoms): 389 to 604 s each on 16 vCPUs (AMD EPYC, Intel Xeon)."]}